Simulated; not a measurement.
{"formula": "Mg2AgIn", "space_group": "P4/mmm", "property": "orbital make-up of the electronic states", "method": {"name": "r²SCAN, with Löwdin's projections of the states", "program": "our DFT code", "known_error": "In our tests on 61 crystals, our DFT code and VASP agreed within 0.05 eV on a centre and 1 point on a share nine times in ten, but another choice of orbitals often changes a share by 10 to 60% of itself, and typically moves a centre by 0.1 eV, or by 0.3 for an early metal's d and 0.7 for a metal's p."}, "notes": ["Our DFT code projects the states on free atoms' orbitals, made orthogonal by Löwdin's method, and our own script averages over energy, so counts and shares are approximate.", "A shell's centre is the mean energy of the middle 80% of its filled states, over all its element's atoms, and its marks are the means around their 10% and 90% points. Its count includes its share of the bonds, so a formally empty shell has one too.", "Energies are from the Fermi level, and states are counted down to −12 eV, or −17 for In 5s and In 5p. A shell may have gaps between its marks, so its centre is a mean and needn't be a level. Weight in a distant band can pull a mark far out, and the centre too.", "Densities of states are of both spins, and are converged to about 5%, except beside narrow peaks and in dips. Those at the Fermi level are averaged over about 0.1 eV, so beside a steep edge they take in its tail.", "These states are calculated without spin–orbit coupling, which would split In 5p."], "caution": "Some of these results are doubtful; see the notes after them.", "values": {"filled_shells": {"Ag 4d": {"electrons_per_atom": 9.9, "centre_eV": -5.37, "lower_mark_eV": -5.7, "upper_mark_eV": -4.7}, "In 5s": {"electrons_per_atom": 1.6, "centre_eV": -5.75, "lower_mark_eV": -8.1, "upper_mark_eV": -1.6}, "In 5p": {"electrons_per_atom": 3.3, "centre_eV": -2.82, "lower_mark_eV": -6.0, "upper_mark_eV": -0.6}}, "states_at_the_fermi_level_per_eV_per_atom": 0.31, "mean_states_per_eV_per_atom_in_ranges_from_the_fermi_level": {"−1.5 to 0 eV": 0.31, "−0.3 to 0 eV": 0.3, "0 to 0.3 eV": 0.31, "0 to 1.5 eV": 0.34}, "shares_at_the_fermi_level_percent": {"In 5p": 46, "In 5s": 7, "Ag 4d": 3, "the rest": 44}, "states_at_the_fermi_level_per_eV_per_atom_of_its_element": {"Ag 4d": 0.04, "In 5s": 0.091, "In 5p": 0.56}}, "structure": {"cell": {"a": 4.522, "c": 3.954}, "sites": [["Mg", "2e", 0, 0.5, 0.5], ["Ag", "1a", 0, 0, 0], ["In", "1c", 0.5, 0.5, 0]], "relaxed_in": "r²SCAN", "starting_structure": "a calculated one from the Alexandria database"}, "ground_state": {"method": "r²SCAN", "program": "our DFT code", "energy_above_hull_meV_per_atom": 34, "magnetic_order": "none"}, "notes_on_the_results": {"notes": ["Within 1.5 eV of the Fermi level the density of states, per eV and atom and averaged over about 0.1 eV, is highest (0.37) at +0.95 eV. Within 1.5 eV of the Fermi level it is lowest (0.30) at +0.40 eV.", "The rest of the states lies in shells that aren't named, such as most elements' outer s, or in no orbital, as between the atoms. At the Fermi level it is so large that the named shells are a poor description. Most metals' empty p shells aren't projected on, so their neighbours' counts and shares take in part of that weight.", "The remaining notes are on the crystal's structure and ground state.", "The crystal's relaxation began in space group Cmmm with 4 atoms in the primitive cell, and ended within 0.03 Å of the higher symmetry of space group P4/mmm.", "Another structure of this formula, one from Alexandria in space group P4/mmm too but with its atoms arranged differently, lies 17 meV per atom below the crystal."]}, "run_times": {"this_property": ["Our DFT code, r²SCAN single point with density of states (4 atoms, 576 k-points, 3,825-point k-mesh for the density of states): 20 s on 4 vCPUs (Intel Xeon)."]}}